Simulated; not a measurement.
{"formula": "Nb2Ru3Sn2", "space_group": "R3m", "property": "Pockels effect", "method": {"name": "r²SCAN perturbation theory for χ⁽²⁾, the Raman tensors, the Born charges and the vibrations at Γ, in a clamped cell at 0 K and at low optical frequency", "program": "The DFT code, with our own scripts for combining those by Veithen, Gonze and Ghosez's formula", "known_error": "The error of these figures isn't known, since our tests against measurement counted no such run."}, "notes": ["The values leave out spin–orbit coupling.", "The remaining notes are on the crystal's structure and ground state.", "In an intermetallic compound, boride, carbide or silicide of a transition metal, the gap in r²SCAN can be too wide as well as too narrow."], "caution": "Some of these results are doubtful; see the notes after them.", "values": {"largest_r_pm_per_V": null, "largest_n3r_pm_per_V": null, "largest_n3r_over_the_permittivity_along_the_field_pm_per_V": null}, "structure": {"cell": {"a": 4.44, "c": 21.544}, "sites": [["Nb", "3a", 0, 0, 0], ["Nb", "3a", 0, 0, 0.4931], ["Ru", "3a", 0, 0, 0.1235], ["Ru", "3a", 0, 0, 0.6191], ["Ru", "3a", 0, 0, 0.8717], ["Sn", "3a", 0, 0, 0.2535], ["Sn", "3a", 0, 0, 0.7425]], "relaxed_in": "r²SCAN", "starting_structure": "a calculated one from the Open Quantum Materials Database"}, "ground_state": {"method": "r²SCAN", "program": "dft", "energy_above_hull_meV_per_atom": 0, "magnetic_order": "none"}, "notes_on_the_results": {"notes": ["This run failed a check, so its figures are only in these notes, as calculated, and aren't given as values. In r²SCAN the gap is only 0.27 eV, under our limit of 0.3 eV, below which a response of third order may be far off.", "The electrons' response keeps r²SCAN's own gap, which is about 0.5 eV on its k-mesh, though a mesh can miss the band edges. The cell is clamped, as above its acoustic resonances, so the part that a piezoelectric strain adds is left out.", "r in pm/V, with its electrons' and its ions' parts in brackets, and x along a and z along c: r₃₃ = −2.24 (−1.92, −0.32), r₅₁ = +0.95 (+0.39, +0.57), r₁₃ = +0.43 (+0.37, +0.06), r₂₂ = +0.34 (+0.06, +0.29), and symmetry gives the rest.", "The largest coefficient for any polarisation of the light and direction of the field is 2.24 pm/V, for light polarised along c and a field along c. The clamped permittivity along that field is 53.9.", "Of that coefficient, taken as positive, the electrons give +1.92 pm/V and the ions +0.32. The ions' largest parts come from the vibrations at 227 cm⁻¹ (−0.57 pm/V, with its kinetic energy 82% on Ru and 13% on Nb), 176 cm⁻¹ (+0.37 pm/V, with 55% on Ru and 36% on Nb) and 212 cm⁻¹ (+0.30 pm/V, with 65% on Nb, 18% on Sn and 17% on Ru).", "The electrons' refractive index n at low frequency is 5.356 for light polarised across c and 5.232 along it. A field E changes the refractive index n by −n³rE/2.", "The product n³r reaches 321 pm/V, for about the same light and field as r.", "The ratio of n³r to the clamped permittivity along the field reaches 5.95 pm/V, for about the same light and field as r."]}, "run_times": {"this_property": ["r²SCAN DFPT Raman tensors and χ⁽²⁾ with their ground state (7 atoms, 5×5×5 k-mesh, 11×11×11 k-mesh for the density and further k-points of its own for the field's response): 2.3 min on 16 vCPUs (AMD EPYC).", "r²SCAN DFPT Γ-point phonons, permittivity and Born charges with their ground state (7 atoms, 196 k-points, further k-points of its own for the field's response): 34 s on 16 vCPUs (AMD EPYC).", "Together these used 46 vCPU-minutes."]}}